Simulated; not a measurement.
{"series": "Core levels of the products of the adsorption of the compounds MMe3 on α-cristobalite SiO₂(101) with 4.9 OCH₃ per nm²", "what_changes": "the central atom M", "about": "These values are gathered from the members' own records, and the series may have further members that aren't given here. A pair of members is compared in the methods that have both. The methods disagree on it if two put it in opposite orders, each by more than any stated margin, and it's otherwise too close to tell if one is within that margin. Signs are counted likewise. A percentage is null where the mean size is within the margin. Agreement between methods doesn't show that they're right.", "quantities": [{"quantity": "shift of the named atom's line from the free molecule's, in eV", "methods_and_checks": ["Plane-wave PAW DFT in VASP 6.6.1, as the difference of total energies with and without a core hole, corrected on a surface for the hole's periodic images. Each functional takes the same structure, which r²SCAN+rVV10 in our DFT code relaxed, mostly from a learned potential's proposal. Each element's binding energies are tied to one measured line, so the functionals' agreement on their size shows little, and it's their changes between members that test them. The runs have a frozen core, and on our test molecules r²SCAN's 2p shifts of Al, Si, P and S were on average 6 to 7% larger than all-electron PySCF's, by up to 0.6 eV, and some metals' were off by as large a share or more. A small shift whose initial- and final-state parts nearly cancel can be off by a larger one. A member with unlike atoms of an element gives the sort that its note names. Unless the quantity names an element, that atom can be of another element from one member to the next, as the one that binds comes first. Outside metals each face has its own zero, its vacuum level, so a change of binding energy between faces includes that of their potentials, and spectra wouldn't show it as it stands. Members can differ in their site and coverage, and their own records have the known errors."], "members": [{"member": "AlMe3", "note": "2p3/2 of Al in C2H6Al, bonded to 2 C, and to 2 O of the surface; counted from free AlMe3's Al bonded to 3 C; its sort is unchecked against measurements", "r²SCAN": -1.53, "HSE06": -1.55, "PBEsol": -1.61}, {"member": "GaMe3", "note": "2p3/2 of Ga in C2H6Ga, bonded to 2 C, and to O of the surface; counted from free GaMe3's Ga bonded to 3 C; its sort is unchecked against measurements", "r²SCAN": -1.25, "HSE06": -1.22, "PBEsol": -1.3}, {"member": "InMe3", "note": "3d5/2 of In in C2H6In, bonded to 2 C, and to O of the surface; counted from free InMe3's In bonded to 3 C; its sort is unchecked against measurements", "r²SCAN": -0.92, "HSE06": -0.9, "PBEsol": -0.98}], "agreement": {"margin": 0.1, "all methods": {"on_each_member's_sign": {"agree": 3, "disagree": 0}, "on_each_pair's_order": {"agree": 3, "disagree": 0}}, "HSE06 against r²SCAN": {"on_each_member's_sign": {"agree": 3, "disagree": 0}, "on_each_pair's_order": {"agree": 3, "disagree": 0}, "mean_difference": 0.01, "mean_absolute_difference_as_percent_of_the_mean_size": 1.9, "mean_absolute_difference_in_changes_between_members_as_percent_of_their_mean_size": 8.2}, "PBEsol against r²SCAN": {"on_each_member's_sign": {"agree": 3, "disagree": 0}, "on_each_pair's_order": {"agree": 3, "disagree": 0}, "mean_difference": -0.0633, "mean_absolute_difference_as_percent_of_the_mean_size": 5.1, "mean_absolute_difference_in_changes_between_members_as_percent_of_their_mean_size": 4.9}}}, {"quantity": "C 1s binding energy from the clean face's vacuum level, in eV", "methods_and_checks": ["Plane-wave PAW DFT in VASP 6.6.1, as the difference of total energies with and without a core hole, corrected on a surface for the hole's periodic images. Each functional takes the same structure, which r²SCAN+rVV10 in our DFT code relaxed, mostly from a learned potential's proposal. Each element's binding energies are tied to one measured line, so the functionals' agreement on their size shows little, and it's their changes between members that test them. The runs have a frozen core, and on our test molecules r²SCAN's 2p shifts of Al, Si, P and S were on average 6 to 7% larger than all-electron PySCF's, by up to 0.6 eV, and some metals' were off by as large a share or more. A small shift whose initial- and final-state parts nearly cancel can be off by a larger one. A member with unlike atoms of an element gives the sort that its note names. Unless the quantity names an element, that atom can be of another element from one member to the next, as the one that binds comes first. Outside metals each face has its own zero, its vacuum level, so a change of binding energy between faces includes that of their potentials, and spectra wouldn't show it as it stands. Members can differ in their site and coverage, and their own records have the known errors."], "members": [{"member": "AlMe3", "note": "1s of C in CH3, bonded to 3 H, and to C of the surface; its sort is unchecked against measurements", "r²SCAN": 289.15, "HSE06": 289.15, "PBEsol": 289.13}, {"member": "GaMe3", "note": "1s of C in CH3, bonded to 3 H, and to C of the surface; its sort is unchecked against measurements", "r²SCAN": 289.37, "HSE06": 289.38, "PBEsol": 289.35}, {"member": "InMe3", "note": "1s of C in CH3, bonded to 3 H, and to C of the surface; its sort is unchecked against measurements", "r²SCAN": 289.69, "HSE06": 289.7, "PBEsol": 289.65}], "agreement": {"margin": 0.1, "all methods": {"on_each_member's_sign": {"agree": 3, "disagree": 0}, "on_each_pair's_order": {"agree": 3, "disagree": 0}}, "HSE06 against r²SCAN": {"on_each_member's_sign": {"agree": 3, "disagree": 0}, "on_each_pair's_order": {"agree": 3, "disagree": 0}, "mean_difference": 0.00667, "mean_absolute_difference_as_percent_of_the_mean_size": 0.0, "mean_absolute_difference_in_changes_between_members_as_percent_of_their_mean_size": 1.9}, "PBEsol against r²SCAN": {"on_each_member's_sign": {"agree": 3, "disagree": 0}, "on_each_pair's_order": {"agree": 3, "disagree": 0}, "mean_difference": -0.0267, "mean_absolute_difference_as_percent_of_the_mean_size": 0.0, "mean_absolute_difference_in_changes_between_members_as_percent_of_their_mean_size": 3.7}}}, {"quantity": "shift from the substrate's own line, of a surface atom that the species has changed, in eV", "methods_and_checks": ["Plane-wave PAW DFT in VASP 6.6.1, as the difference of total energies with and without a core hole, corrected on a surface for the hole's periodic images. Each functional takes the same structure, which r²SCAN+rVV10 in our DFT code relaxed, mostly from a learned potential's proposal. Each element's binding energies are tied to one measured line, so the functionals' agreement on their size shows little, and it's their changes between members that test them. The runs have a frozen core, and on our test molecules r²SCAN's 2p shifts of Al, Si, P and S were on average 6 to 7% larger than all-electron PySCF's, by up to 0.6 eV, and some metals' were off by as large a share or more. A small shift whose initial- and final-state parts nearly cancel can be off by a larger one. A member with unlike atoms of an element gives the sort that its note names. Unless the quantity names an element, that atom can be of another element from one member to the next, as the one that binds comes first. Outside metals each face has its own zero, its vacuum level, so a change of binding energy between faces includes that of their potentials, and spectra wouldn't show it as it stands. Members can differ in their site and coverage, and their own records have the known errors."], "members": [{"member": "AlMe3", "note": "1s of surface O bonded to Si, and to Al of the species; its sort is unchecked against measurements", "r²SCAN": -1.38, "HSE06": -1.4, "PBEsol": -1.34}, {"member": "GaMe3", "note": "1s of surface O bonded to Si, and to Ga of the species; its sort is unchecked against measurements", "r²SCAN": -1.6, "HSE06": -1.61, "PBEsol": -1.53}, {"member": "InMe3", "note": "1s of surface O bonded to Si, and to In of the species; its sort is unchecked against measurements", "r²SCAN": -1.84, "HSE06": -1.85, "PBEsol": -1.76}], "agreement": {"margin": 0.1, "all methods": {"on_each_member's_sign": {"agree": 3, "disagree": 0}, "on_each_pair's_order": {"agree": 3, "disagree": 0}}, "HSE06 against r²SCAN": {"on_each_member's_sign": {"agree": 3, "disagree": 0}, "on_each_pair's_order": {"agree": 3, "disagree": 0}, "mean_difference": -0.0133, "mean_absolute_difference_as_percent_of_the_mean_size": 0.8, "mean_absolute_difference_in_changes_between_members_as_percent_of_their_mean_size": 2.2}, "PBEsol against r²SCAN": {"on_each_member's_sign": {"agree": 3, "disagree": 0}, "on_each_pair's_order": {"agree": 3, "disagree": 0}, "mean_difference": 0.0633, "mean_absolute_difference_as_percent_of_the_mean_size": 3.9, "mean_absolute_difference_in_changes_between_members_as_percent_of_their_mean_size": 8.7}}}]}